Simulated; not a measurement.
{"formula": "Cd2Sn2SbP3", "space_group": "C2", "property": "lattice thermal conductivity", "of": {"temperature_K": 600}, "method": {"name": "the phonons' Boltzmann equation with three-phonon, four-phonon and isotope scattering, and wave-like tunnelling between branches, on forces from r²SCAN+rVV10", "program": "The DFT code, phono3py 4.13 and FourPhonon 1.3, with our own scripts for the force constants", "known_error": "In our test of r²SCAN near 300 K on 44 crystals that are bonded in three dimensions, it lay typically 13% above single crystals' measured values and 50% above polycrystals', and one in ten was off by a factor of 2."}, "notes": ["Sb and P are ordered here on sites with like surroundings, over which a real sample may mix them at random. The conductivity is the ordered model's. Scattering by disorder is left out, so the disordered alloy's may be several times lower, above all where it mixes unlike masses.", "The conductivity is a mean over directions, for the perfect lattice as it is at 0 K, whether or not that survives to this temperature.", "The force constants were fitted to the forces in 178 randomly displaced supercells, with Born charges found by perturbation theory with r²SCAN.", "The strongest bonds set the cubic forces' share, which says little of a loosely held atom.", "The carriers' medians are weighted by the heat that each mode carries, and that of the free path needn't be the product of the other two. These medians follow whichever modes still carry the heat, so more scattering can raise them.", "Branches are counted from the lowest at each wavevector.", "The phonons' mesh has 1,430 wavevectors, and a listed mode's share of the heat is that of all its equivalent wavevectors together. The modes nearest Γ also stand for the longer waves that the mesh misses, so their shares, and those of the lowest frequencies, depend on the mesh. The four-phonon rates are sampled at random, so the lifetime and share of a mode that is scattered mostly that way can be far off.", "Tunnelling between branches is in the conductivity, and is left out of the shares of the heat and of the medians.", "The grains' walls are taken to scatter every phonon. The values by axis within one grain have the bulk crystal's tunnelling.", "Wavevectors q are in the reciprocal axes of the conventional cell.", "The values leave out spin–orbit coupling."], "caution": "The crystal's structure or ground state is in some doubt; see the notes after the results.", "structure": {"cell": {"a": 13.273, "b": 6.029, "c": 6.097, "beta": 116.65}, "sites": [["Cd", "4c", 0.1358, 0, 0.8632], ["Sn", "4c", 0.1286, 0.5332, 0.3909], ["Sb", "2a", 0, 0.2603, 0], ["P", "2b", 0, 0.7672, 0.5], ["P", "4c", 0.2505, 0.2739, 0.7393]], "relaxed_in": "r²SCAN+rVV10", "starting_structure": "a calculated one from the Open Quantum Materials Database"}, "values": {"conductivity_W_per_m_K": 3.6, "conductivity_by_axis_W_per_m_K": {"a": 3.6, "b": 3.3, "c": 3.9}, "isotopically_pure_conductivity_W_per_m_K": 3.6, "conductivity_in_100_nm_grains_W_per_m_K": 1.9, "conductivity_by_axis_within_one_100_nm_grain_W_per_m_K": {"a": 1.9, "b": 1.8, "c": 2.0}, "frequency_below_which_heat_is_carried_in_100_nm_grains_cm-1": {"50%": 42, "90%": 105}, "percent_of_heat_by_the_lowest_three_branches_in_100_nm_grains": 61, "lattice_thermal_diffusivity_mm2_per_s": 2.4, "isochoric_heat_capacity_MJ_per_m3_K": 1.49, "heat_carriers": {"median_free_path_nm": 110, "median_speed_km_per_s": 2.2, "median_lifetime_ps": 43, "percent_of_heat_capacity_that_carries_half_the_heat": 0.43}, "frequency_below_which_heat_is_carried_cm-1": {"50%": 29, "90%": 84}, "percent_of_heat_by_frequency_cm-1": {"0 to 20": 27, "20 to 40": 42, "40 to 60": 13, "60 to 80": 7, "80 to 100": 4, "100 to 120": 3, "over 120": 3}, "percent_of_heat_by_branch": {"1": 29, "2": 29, "3": 20, "4": 2, "5": 2, "6": 3, "7 to 24": 15}, "modes_that_carry_the_most_heat": [{"branch": 3, "at": "q = (1/5, 0, 0)", "equivalent_wavevectors": 2, "frequency_cm-1": 22, "speed_km_per_s": 3.9, "lifetime_ps": 120, "percent_of_heat": 2.6}, {"branch": 3, "at": "q = (0, 0, 1/11)", "equivalent_wavevectors": 2, "frequency_cm-1": 24, "speed_km_per_s": 4.3, "lifetime_ps": 94, "percent_of_heat": 2.5}, {"branch": 3, "at": "q = (0, 1/13, 0)", "equivalent_wavevectors": 2, "frequency_cm-1": 17, "speed_km_per_s": 4.0, "lifetime_ps": 140, "percent_of_heat": 2.5}, {"branch": 3, "at": "q = (1/5, 0, −1/11)", "equivalent_wavevectors": 2, "frequency_cm-1": 26, "speed_km_per_s": 4.2, "lifetime_ps": 86, "percent_of_heat": 2.3}, {"branch": 1, "at": "q = (0, 0, 1/11)", "equivalent_wavevectors": 2, "frequency_cm-1": 12, "speed_km_per_s": 2.6, "lifetime_ps": 220, "percent_of_heat": 2.1}, {"branch": 2, "at": "q = (0, 1/13, 1/11)", "equivalent_wavevectors": 4, "frequency_cm-1": 16, "speed_km_per_s": 2.7, "lifetime_ps": 120, "percent_of_heat": 2.0}, {"branch": 2, "at": "q = (0, 1/13, 0)", "equivalent_wavevectors": 2, "frequency_cm-1": 11, "speed_km_per_s": 2.6, "lifetime_ps": 260, "percent_of_heat": 1.9}, {"branch": 3, "at": "q = (1/5, 1/13, 0)", "equivalent_wavevectors": 4, "frequency_cm-1": 31, "speed_km_per_s": 4.1, "lifetime_ps": 46, "percent_of_heat": 1.8}], "heat_capacity_weighted_anharmonic_linewidth_percent_of_frequency": 2.2, "cubic_forces_at_classical_thermal_displacements_percent_of_harmonic": 26, "four_phonon_percent_of_heat_carrying_phonons_scattering": 26, "tunnelling_percent_of_conductivity": 2}, "ground_state": {"method": "r²SCAN+rVV10", "program": "dft", "energy_above_hull_meV_per_atom": 25, "magnetic_order": "none"}, "notes_on_the_results": {"notes": ["The conductivity would be 41% higher without four-phonon scattering, and 1% lower in the relaxation-time approximation.", "Our own correction for the longest sound waves, which phono3py's mesh samples poorly, gives 15% of the conductivity.", "Tunnelling isn't calculated again for the mean values without four-phonon scattering, with one isotope of each element and in grains, but is held at 0.08 W/(m K).", "By the fitted force constants, the lowest optical mode at Γ is 49 cm⁻¹, with 57% of its kinetic energy on Cd, 20% on Sn and 15% on Sb; and the lowest mode of the waves that double the cell, at q = (1/2, 1/2, 1/2), is 39 cm⁻¹, with 51% of its kinetic energy on Cd, 31% on Sb and 13% on Sn. Under 40 cm⁻¹ the fit can be off by tens of cm⁻¹, and can hide a weak instability.", "A separate calculation of its harmonic spectrum, by frozen waves, found no imaginary mode at its own wavevectors.", "The remaining notes are on the crystal's structure and ground state.", "In r²SCAN+rVV10, a gap as narrow as this crystal's is often half the real one, or less."]}, "run_times": {"this_property": ["Drawing of randomly displaced supercells: 2 s on 4 vCPUs (AMD EPYC).", "r²SCAN+rVV10 single point, 182 runs: from 12 s (32 atoms, 16 k-points) to 71 s (40 atoms, 32 k-points) on 16 vCPUs, summing to 74 min.", "r²SCAN DFPT permittivity and Born charges with their ground state (8 atoms, 200 k-points, further k-points of its own for the field's response): 3.2 min on 16 vCPUs (AMD EPYC).", "phono3py and FourPhonon, phonon Boltzmann transport with three-phonon scattering and randomly sampled four-phonon processes, after a fit of force constants to given forces (8 atoms, 1,430 three-phonon q-points): 5.5 min on 16 vCPUs (AMD EPYC).", "Together these used 22 vCPU-hours."]}}